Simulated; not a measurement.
{"formula": "Ti2TaPtN", "space_group": "P4/mmm", "property": "orbital make-up of the electronic states", "method": {"name": "r²SCAN, with Löwdin's projections of the states", "program": "our DFT code", "known_error": "In our tests on 61 crystals, our DFT code and VASP agreed within 0.05 eV on a centre and 1 point on a share nine times in ten, but another choice of orbitals often changes a share by 10 to 60% of itself, and typically moves a centre by 0.1 eV, or by 0.3 for an early metal's d and 0.7 for a metal's p."}, "notes": ["Our DFT code projects the states on free atoms' orbitals, made orthogonal by Löwdin's method, and our own script averages over energy, so counts and shares are approximate.", "A shell's centre is the mean energy of the middle 80% of its filled states, over all its element's atoms, and its marks are the means around their 10% and 90% points. Its count includes its share of the bonds, so a formally empty shell has one too.", "What a shell has below the lowest energy that is counted, as in the 2s bands of N, O and F, is left out, so its count can be short.", "Energies are from the Fermi level, and states are counted down to −12 eV. A shell may have gaps between its marks, so its centre is a mean and needn't be a level. Weight in a distant band can pull a mark far out, and the centre too.", "Densities of states are of both spins, and are converged to about 5%, except beside narrow peaks and in dips. Those at the Fermi level are averaged over about 0.1 eV, so beside a steep edge they take in its tail.", "The rest of the states lies in shells that aren't named, such as most elements' outer s, or in no orbital, as between the atoms. Most metals' empty p shells aren't projected on, so their neighbours' counts and shares take in part of that weight.", "These states are calculated without spin–orbit coupling, which would split Pt 5d and Ta 5d."], "caution": "The crystal's structure or ground state is in some doubt; see the notes after the results.", "values": {"filled_shells": {"Ti 3d": {"electrons_per_atom": 2.8, "centre_eV": -2.3, "lower_mark_eV": -6.0, "upper_mark_eV": -0.3}, "Ta 5d": {"electrons_per_atom": 3.8, "centre_eV": -3.0, "lower_mark_eV": -6.4, "upper_mark_eV": -0.5}, "Pt 5d": {"electrons_per_atom": 8.8, "centre_eV": -3.89, "lower_mark_eV": -4.8, "upper_mark_eV": -2.3}, "N 2p": {"electrons_per_atom": 4.1, "centre_eV": -6.02, "lower_mark_eV": -7.6, "upper_mark_eV": -4.0}}, "states_at_the_fermi_level_per_eV_per_atom": 0.56, "mean_states_per_eV_per_atom_in_ranges_from_the_fermi_level": {"−1.5 to 0 eV": 0.72, "−0.3 to 0 eV": 0.65, "0 to 0.3 eV": 0.56, "0 to 1.5 eV": 0.85}, "shares_at_the_fermi_level_percent": {"Ti 3d": 62, "Ta 5d": 21, "Pt 5d": 11, "N 2p": 1, "the rest": 4}, "states_at_the_fermi_level_per_eV_per_atom_of_its_element": {"Ti 3d": 0.87, "Ta 5d": 0.6, "Pt 5d": 0.3, "N 2p": 0.039}}, "structure": {"cell": {"a": 4.081, "c": 4.201}, "sites": [["Ti", "2e", 0, 0.5, 0.5], ["Ta", "1a", 0, 0, 0], ["Pt", "1c", 0.5, 0.5, 0], ["N", "1b", 0, 0, 0.5]], "relaxed_in": "r²SCAN", "starting_structure": "a calculated one from the Alexandria database"}, "ground_state": {"method": "r²SCAN", "program": "our DFT code", "energy_above_hull_meV_per_atom": 85, "magnetic_order": "ferromagnetic"}, "notes_on_the_results": {"notes": ["Within 1.5 eV of the Fermi level the density of states, per eV and atom and averaged over about 0.1 eV, is highest (1.03) at +0.95 eV. Within 1.5 eV of the Fermi level it is lowest (0.49) at +0.10 eV.", "The remaining notes are on the crystal's structure and ground state.", "DFT often gives a metal weak moments that the real one lacks, so this one's may not be real."]}, "run_times": {"this_property": ["Our DFT code, r²SCAN single point with density of states (5 atoms, 9×9×9 k-mesh, 16×16×16 k-mesh for the density of states, spin-polarised): 17 s on 16 vCPUs (AMD EPYC)."]}}